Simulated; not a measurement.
{"formula": "UP2O6F2", "space_group": "P-3m1", "property": "refractive index and optical absorption", "method": {"name": "r²SCAN+rVV10 by independent particles, moved to HSE06's gap, without excitons, local fields, phonons or spin–orbit coupling", "program": "dft", "known_error": "We have no test on magnets, and in our tests on 54 other crystals with direct gaps over 1.2 eV, it missed the refractive index measured below the gap by 3% on average."}, "notes": ["Spin–orbit coupling, which is left out, splits a partly filled f shell, and may change the gap and this spectrum markedly.", "The onsets share the error of HSE06's gap. We have no test on such magnets, and in our tests on four magnetic dioxides of actinides HSE06 missed the measured gap by 0.3 eV on average.", "The remaining notes are on the crystal's structure and ground state.", "A partly filled 5f shell has several states in r²SCAN, and a calculation can end in one that is up to 0.1 eV per atom above the lowest, with another gap and another ranking of the magnetic orders.", "The ground state's moments on uranium are the spins alone, without the orbital moments that spin–orbit coupling brings. The real moments on uranium, and their order, may be quite different, or they may vanish.", "r²SCAN puts the filled 5f levels of uranium too high and the empty ones too low, so the real gap may be much wider than r²SCAN's, as it was by 1.5 to 2 eV in our tests of three dioxides.", "With spin–orbit coupling a gap in r²SCAN+rVV10 is usually too narrow, so it needn't be nearer the real one than the gap without.", "r²SCAN+rVV10 can choose the wrong magnetic order, or give one to a crystal that really has none."], "caution": "Some of these results are doubtful; see the notes after them.", "values": {"refractive_index_at_long_wavelengths": 1.63, "electronic_permittivity": 2.66, "refractive_index_at_589_nm": 1.65, "refractive_index_at_589_nm_by_polarisation": {"across c": 1.67, "along c": 1.59}, "birefringence_at_long_wavelengths": 0.082, "birefringence_at_589_nm": 0.09, "abbe_number": 55, "onset_of_direct_absorption_at_1_per_μm_eV": 3.54, "onset_above_band_gap_eV": 0.11, "onset_of_direct_absorption_at_10_per_μm_eV": 6.46, "direct_absorption_at_589_nm_per_μm": 0, "efficiency_of_an_ideal_solar_cell_0.5_μm_thick_by_direct_absorption_percent": 0.4}, "structure": {"cell": {"a": 5.807, "c": 5.157}, "sites": [["U", "1a", 0, 0, 0], ["P", "2d", "1/3", "2/3", 0.3099], ["O", "6i", 0.1882, 0.8118, 0.2337], ["F", "2d", "1/3", "2/3", 0.6116]], "relaxed_in": "r²SCAN+rVV10", "starting_structure": "a calculated one, made by putting other elements into a structure from the Materials Project or the Crystallography Open Database and relaxing it with the learned potential PET-OMat"}, "ground_state": {"method": "r²SCAN+rVV10", "program": "dft", "energy_above_hull_meV_per_atom": 0, "magnetic_order": "antiferromagnetic"}, "notes_on_the_results": {"notes": ["Every transition is moved up by 2.26 eV, which makes the least direct gap 3.53 eV, as in HSE06. The band gap in HSE06 is 3.42 eV, and without phonons nothing is absorbed between the two.", "The transition across r²SCAN+rVV10's least direct gap is forbidden or nearly so: its Kane energy 2|p|²/m is under 0.01 eV. No transition at that point up to 3.0 eV higher has a mean Kane energy of 1 eV.", "Some polarisation reaches 1 per μm at 3.53 eV, but from 3.80 to 4.16 eV none does, and only at 6.21 eV do they all. By axis, it is first reached at 3.53 eV across c and 6.20 eV along c. In between, the strongest absorption falls back to 0.00 per μm, at 4.07 eV.", "Up to 11 eV, the mean ε₂, smoothed by 0.1 eV, has peaks of 1.5 at 7.3 eV, 0.97 at 8.2 eV and 2.1 at 10.7 eV.", "The shift exceeds the gap that it corrects, so the strength of the absorption near the edge is uncertain. Where that absorption is strong, the index is uncertain too, even at long wavelengths. In a magnet one shift for all transitions is crude, and those within an ion's own shell, which colour many such crystals, are missing. Its magnetic order, with its orbitals, has less symmetry than the given structure, and so adds to any difference between polarisations. Domains, or warmth, would average that part out. Local fields would lower the index and the absorption most for light polarised perpendicular to its layers. In our tests on four layered semiconductors, that index less the one within the layers was 0.2 to 0.6 too high, so a large birefringence may be half the real one, and a small one many times too small or of the wrong sign. With uranium, spin–orbit coupling could lower the edge by anything from almost nothing to about 1.2 eV, and no value from this spectrum is corrected for that. If p, d or f levels of uranium form a band edge, spin–orbit coupling mixes them, which can brighten a weak or forbidden transition, though not one that parity forbids, and can shrink the spread between polarisations. r²SCAN+rVV10 misplaces the f levels of uranium, so the transitions from or to them are unreliable.", "The order of its spins splits polarisations that the given structure makes alike, so the spread of the onsets is unsure, and the birefringence may owe something to that order.", "A weaker band lies below the main absorption, and the onset at 1 per μm may be either's.", "The remaining notes are on the crystal's structure and ground state.", "The crystal's relaxation moved far from the starting structure.", "In its magnetic order, a distortion strains the crystal by up to 1.2% and shifts atoms by up to 0.04 Å, which is averaged out in the structure that is given."]}, "run_times": {"this_property": ["HSE06 single point with band energies, 2 runs (22 atoms, 24 k-points, bands at 3 k-points, spin-polarised): 7.0 to 7.4 min each on 16 vCPUs (AMD EPYC).", "PBEsol+U single point, 2 runs (22 atoms, 12 k-points, spin-polarised): 12 to 24 s each on 4 vCPUs (AMD EPYC).", "PBEsol+U single point (22 atoms, 12 k-points, spin-polarised): 33 s on 16 vCPUs (Intel Xeon).", "PBEsol+U search for the lowest filling of the orbitals (22 atoms, 12 k-points, spin-polarised, light settings): 2.0 min on 4 vCPUs (AMD EPYC).", "r²SCAN+rVV10 single point with independent-particle optics, 2 runs (22 atoms, 144 k-points, spin-polarised): 3.4 min (1 k-point for the optics, 53 empty bands) and 15 min (90 empty bands, k·p interpolation between the k-points) on 16 vCPUs (AMD EPYC).", "Together these used 9.0 vCPU-hours."]}}